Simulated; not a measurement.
{"formula": "FeNbO4", "space_group": "Pnc2", "property": "band gap and magnetic moments under pressure", "method": {"name": "r²SCAN+U (U = 2.5 eV on Fe), from cells of slightly less and more volume with the shape and atoms relaxed, at 0 K", "program": "dft", "known_error": "In our tests of r²SCAN on nine mostly stiff crystals without moments, the gap's dE/d ln V was on average 1.0 eV from the measured one and its dE/dP 7 meV per GPa, though a soft crystal's error per GPa can be many times that, and those tests say nothing of a magnet's slopes."}, "notes": ["The remaining notes are on the crystal's structure and ground state.", "In our tests on oxides, the gap in r²SCAN with a U missed measured ones by 0.5 eV on average, and was about as often too wide as too narrow.", "r²SCAN+U can choose the wrong magnetic order, or give one to a crystal that really has none."], "caution": "Some of these results are doubtful; see the notes after them.", "structure": {"cell": {"a": 4.978, "b": 4.686, "c": 5.634}, "sites": [["Fe", "2a", 0, 0, 0], ["Nb", "2b", 0.5, 0, 0.3589], ["O", "4c", 0.1803, 0.2245, 0.2795], ["O", "4c", 0.332, 0.7293, 0.5554]], "relaxed_in": "r²SCAN+U (U = 2.5 eV on Fe)", "starting_structure": "a calculated one from the Alexandria database"}, "values": {"gap_slope_with_pressure_meV_per_GPa": 3.9, "gap_slope_with_log_volume_eV": -0.74, "least_direct_gap_slope_with_log_volume_eV": -1.11, "log_moment_slope_with_log_volume": 0.07, "hydrostatic_bulk_modulus_GPa": 190}, "ground_state": {"method": "r²SCAN+U", "program": "dft", "energy_above_hull_meV_per_atom": 12, "band_gap_eV": 2.61, "magnetic_order": "antiferromagnetic"}, "notes_on_the_results": {"notes": ["With 2% less and more volume (steps of 0.02 in ln V), and the shape and atoms relaxed, in the same magnetic order, the pressure changes by +3.96 and −3.66 GPa, which is a bulk modulus of 190 GPa. Each 1% of volume changes a by 0.32%, b by 0.23% and c by 0.45%.", "The r²SCAN+U gap changes by +11 meV when squeezed and by −18 meV when stretched, so dE/d ln V is −0.74 eV and dE/dP is 3.9 meV per GPa. The two sides differ, so that slope is rough.", "The least direct gap changes by +19 meV when squeezed and by −26 meV when stretched, so its dE/d ln V is −1.11 eV and its dE/dP is 5.9 meV per GPa.", "The integral of the spin density's size, which is 0.78 μB per atom, changes by −0.14% when squeezed and by +0.13% when stretched, so d ln m/d ln V is 0.07.", "A slope of under 1 eV in the volume is within the method's error, so even its sign is unsure.", "The remaining notes are on the crystal's structure and ground state.", "The crystal lies 12 meV per atom above another structure of this formula, a measured one (COD 2002235) in space group P2/c."]}, "run_times": {"this_property": ["r²SCAN+U relaxation in a fixed cell, 6 runs (12 atoms, 300 k-points, spin-polarised): from 29 s (2 steps) to 99 s (5 steps) on 16 vCPUs (Intel Xeon), summing to 5.4 min.", "r²SCAN+U single point with band energies, 3 runs (12 atoms, 300 k-points, spin-polarised): from 16 s to 44 s (both of those: bands at 100 k-points) on 16 vCPUs, summing to 88 s.", "Together these used 1.8 vCPU-hours."]}}